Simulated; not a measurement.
{"formula": "CaP", "space_group": "P-62m", "property": "doping limits", "method": {"name": "r²SCAN supercells of the charged native defects, at one k-point, corrected for their size, and set against HSE06's band edges", "program": "VASP 6.6.1, with our DFT code for the band edges and the permittivity, and pydefect 0.10.1 for the correction", "known_error": "Where two crystals' limits differed by 0.75 eV or more, the one with the lower value had reached the higher measured carrier density in 26 of 26 p-type pairs, mostly against three oxides, and 36 of 47 n-type ones, and in wide gaps the limits can be too hopeful by 0.7 eV or more."}, "notes": ["The limits are from vacancies of Ca and P; the vacancy of a whole P₂ group; interstitial Ca and P; the antisites Ca on P and P on Ca. Net charges are in brackets, with any spin. The elements' usual charges are no guide here, so each is taken with its electrons paired at growing charges of both signs, up to one that is too great for it, and beyond 4 only as far as its ions' full charges lead. One that involves only Ca keeps its usual charge, though. Unpaired electrons are tried where one of those states has a level for them. A listed state needn't be the defect's stable one anywhere in the gap, and at a high charge may include carriers that the host traps beside it. A defect that rebuilds its bonds in a way that wasn't calculated may cost less, which would make a limit too hopeful. No group was calculated as an interstitial. The supercell has 48 atoms, and its images lie 9.5 Å apart. There, at one mean-value k-point, away from Γ, VASP relaxed 111 defect structures with PBEsol, and then, with r²SCAN, each defect's best at each charge that it held. A relaxation stops, often at its first step in the second functional, once it is predicted to gain under 4 meV more in the first or 8 meV in the second, and that gain is counted. One that runs out of steps may have up to 50 meV left. The size correction (after Kumagai and Oba) uses a static permittivity of 10.0 to 15.3 by axis.", "A limit is the Fermi level at which the first of these native defects costs nothing, and says nothing of whether a dopant dissolves or is shallow."], "structure": {"cell": {"a": 7.638, "c": 5.724}, "sites": [["Ca", "3f", 0.3083, 0, 0], ["Ca", "3g", 0.6428, 0, 0.5], ["P", "2e", 0, 0, 0.3042], ["P", "4h", "1/3", "2/3", 0.2007]], "relaxed_in": "r²SCAN", "starting_structure": "a calculated one from the Materials Project"}, "values": {"host_band_gap_eV": 1.0, "p_type_limit_above_valence_band_eV": -0.75, "n_type_limit_below_conduction_band_eV": -0.08, "growth_for_these_limits": "the best for each doping", "are_only_lower_bounds": true}, "ground_state": {"method": "r²SCAN", "program": "our DFT code", "energy_above_hull_meV_per_atom": 0, "magnetic_order": "none"}, "notes_on_the_results": {"notes": ["Aligned by the mean electrostatic potential, HSE06's valence-band top lies 0.22 eV below r²SCAN's, and its conduction-band bottom 0.18 eV above r²SCAN's, whose gap is 0.61 eV with the supercell's settings. The chemical potentials are bounded by the crystal's competing phases, calculated in our DFT code with r²SCAN at 0 K. Any lower form of its own formula is ignored.", "p-type limit: −0.75 eV, counted from the valence-band top into the gap, and so inside the band. Only with the Fermi level there would the P vacancy (+) cost nothing. This is in the growth that favours p-type doping most, with chemical potentials, counted from the elements at 0 K, of −2.16 eV for Ca and −0.41 eV for P, in equilibrium with solid Ca₅P₈ from the Materials Project.", "In that growth, with the Fermi level at the valence-band top, the formation energies, in the order in which the donors would pin it, are 0.75 eV for the P vacancy (+), 5.15 eV for the P₂ vacancy (4+), 4.29 eV for the P₂ vacancy (3+, spin 1/2), 2.88 eV for interstitial Ca (2+), 1.54 eV for P on Ca (+), 4.92 eV for Ca on P (3+), 1.70 eV for interstitial P (+), 3.83 eV for the P₂ vacancy (2+, spin 1), 4.77 eV for Ca on P (2+, spin 1/2), 3.07 eV for interstitial Ca (+, spin 1/2), 3.91 eV for the P₂ vacancy (+, spin 1/2) and 5.35 eV for Ca on P (+). Where a defect costs more at a greater charge, by these energies it never takes that charge with the Fermi level in the gap. Around the P vacancy (+), its nearest P (at first 2.30 Å away) moves by under 0.05 Å on average.", "n-type limit: −0.08 eV, counted from the conduction-band bottom into the gap, and so inside the band. Only with the Fermi level there would the P vacancy (3−) and interstitial P (3−) cost nothing. By HSE06's edges that is too near the edge to tell whether n-type doping is hindered. This is in the growth that favours n-type doping most, with chemical potentials, counted from the elements at 0 K, of −1.70 eV for Ca and −0.86 eV for P.", "In that growth, with the Fermi level at the conduction-band bottom, the formation energies, in the order in which the acceptors would pin it, are 0.24 eV for the P vacancy (3−), 0.24 eV for interstitial P (3−), 1.28 eV for P on Ca (5−), 0.74 eV for the P vacancy (2−, spin 1/2), 1.52 eV for P on Ca (3−), 2.89 eV for the P₂ vacancy (5−, spin 1/2), 1.21 eV for the Ca vacancy (2−), 2.41 eV for the P₂ vacancy (4−), 2.30 eV for the P₂ vacancy (3−, spin 1/2), 1.65 eV for P on Ca (2−, spin 1/2), 0.99 eV for the P vacancy (−, spin 1), 2.06 eV for the P₂ vacancy (2−), 1.06 eV for interstitial P (−), 4.97 eV for Ca on P (4−, spin 3/2), 4.39 eV for Ca on P (3−, spin 1), 1.65 eV for the Ca vacancy (−, spin 1/2), 3.99 eV for Ca on P (2−, spin 1/2), 2.43 eV for the P₂ vacancy (−, spin 1/2), 2.73 eV for P on Ca (−) and 4.08 eV for Ca on P (−). Where a defect costs more at a greater charge, by these energies it never takes that charge with the Fermi level in the gap. Around the P vacancy (3−), its nearest P (at first 2.30 Å away) moves about 0.15 Å inwards.", "The P vacancy (3+), the P vacancy (2+), the P₂ vacancy (6+), the P₂ vacancy (5+), interstitial P (3+), interstitial P (2+), Ca on P (5+), Ca on P (4+), P on Ca (3+) and P on Ca (2+) are left out, since each doesn't hold that charge here, and takes electrons from the valence band or from distant atoms. Whether a defect holds a charge was tested only in PBEsol or r²SCAN, so a state that is left out might be held with the Fermi level between r²SCAN's band edge and HSE06's. The p-type limit lies beyond r²SCAN's own band edge, so such a state could pin the Fermi level sooner. Far inside a band, a charge state that wasn't calculated can form first. So may one that the defect doesn't hold at the band's edge. Such a limit can therefore be too hopeful, by up to about 1 eV.", "A self-trapped electron in the perfect crystal, which isn't counted here, costs nothing with the Fermi level at least 0.18 eV below the conduction-band bottom, so by this method it pins the Fermi level there first.", "The remaining notes are on the crystal's structure and ground state.", "At its size, the gap in r²SCAN is typically 20 to 40% too narrow, by our tests, and can be under half the real one."]}, "run_times": {"this_property": ["Our DFT code, r²SCAN single point (12 atoms, 36 k-points): 12 s on 4 vCPUs (Intel Xeon).", "Our DFT code, HSE06 single point with band energies (12 atoms, 80 k-points, bands at 2 k-points): 78 s on 16 vCPUs (Intel Xeon).", "Our DFT code, r²SCAN single point with band energies (12 atoms, 80 k-points, bands at 4 k-points): 11 s on 4 vCPUs (Intel Xeon).", "Our DFT code, r²SCAN DFPT Γ-point phonons, permittivity and Born charges with their ground state (12 atoms, 96 k-points, 288-point k-mesh for the density and further k-points of its own for the field's response): 81 s on 16 vCPUs (AMD EPYC).", "pydefect, finite-size charge corrections, 148 runs: 1 to 6 s each on 4 vCPUs (AMD EPYC), summing to 7.5 min.", "Its runs, timed or not, include those on the perfect crystal, and any on an element, but not those behind its hull of competing phases."]}}